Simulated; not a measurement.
{"material": "amorphous Al₇₀Si₃₀ oxynitride with 17% N", "family": "silicate glasses and oxynitrides", "design": {"base": "Al", "second": "Si", "second_percent": 30, "third": null, "third_percent": 0, "fourth": null, "fourth_percent": 0, "nitrogen": 17}, "nominal_atomic_percent": {"Al": 27.77, "N": 10.26, "O": 50.07, "Si": 11.9}, "method": "One cell of this glass, which learned potentials quenched from the melt and DFT then relaxed. One cell's values scatter about the glass's. Springs kept the hot anions from pairing. So fast a quench leaves more disorder than a real glass has, and the composition may really crystallise or unmix. VASP then calculated the cells in r²SCAN+rVV10 at one k-point, without spin. A cell counts as relaxed if no force is over 0.15 eV/Å. A learned potential proposes how the ions follow a strain or a field, and directions in which it slides are pinned. That can leave one cell's modulus a fifth too high. The moduli are Voigt's averages, an upper bound. Neighbours are counted within 1.32 times the cation's usual distance to its three nearest anions, and their means are over the cations. The mean bond length averages each kind of bond's median. The formation energy is from the elements' crystals and molecules, whose runs had their own cutoff and k-meshes, with no correction. The electrons' responses are plain r²SCAN's. The spectrum is of independent electrons on a finer mesh, with the empty bands raised by HSE06's shift. Tauc's line is fitted where α is 30,000 to 200,000 per cm, and no gap is given where it ends well below the cells' lowest transitions. The index is at 633 nm, from ε∞ in a finite field, with that spectrum's dispersion.", "check_against_measurements": {"summary": "Against measurements on dense films and bulk glasses of oxides and oxynitrides, this method's mean error, and its root-mean-square error in a change, were: density 1% low and 5% (45 cases); Young's modulus 18% low and 21% (29 cases); index 1% high and 3% (34 cases); dielectric constant κ 3% low and 37% (76 cases); Tauc gap 13% low and 23% (31 cases, and 1 with no value). Over amorphous materials of all sorts, they were 1% high and 2% for 50 bond lengths, and 1% high and 13% for 53 coordination numbers. No formation energy or thermal conductivity was compared.", "properties": {"density": {"bar": "met", "least_change_taken_as_resolved": "12%"}, "Young's modulus": {"bar": "missed, with an error in a change of 21% (23% among films), against a bar of 11% and 64% for predicting no change", "least_change_taken_as_resolved": "26%"}, "refractive index": {"bar": "missed, with an error in a change of 4.1% among films, against a bar of 3.5% and 19% for predicting no change", "least_change_taken_as_resolved": "7%"}, "dielectric constant κ": {"bar": "missed, with an error in a change of 37% (45% among films), against a bar of 15% and 90% for predicting no change", "least_change_taken_as_resolved": "45%"}, "Tauc gap": {"bar": "missed, with an error in a change of 23%, against a bar of 9% and 39% for predicting no change", "least_change_taken_as_resolved": "26%"}, "mean bond length": {"bar": "missed, with an error in a change of 2.7% among films, against a bar of 2% and 22% for predicting no change", "least_change_taken_as_resolved": "4%"}, "mean coordination number": {"bar": "missed, with an error in a change of 13% (15% among films), against a bar of 10% and 69% for predicting no change", "least_change_taken_as_resolved": "17%"}}}, "atoms_in_the_cell": {"Al": 28, "N": 10, "O": 51, "Si": 12}, "density_g_per_cm3": 3.113, "youngs_modulus_gpa": 143.24, "mean_coordination": 4.5, "mean_bond_length_angstrom": 1.79, "formation_energy_ev_per_atom": -2.789, "static_dielectric_constant": 11.246, "refractive_index": 1.726, "tauc_gap_ev": 5.468, "bulk_modulus_gpa": 113.635, "shear_modulus_gpa": 55.523, "electronic_dielectric_constant": 2.929, "hse06_gap_between_levels_at_gamma_ev": 5.138, "failures": [], "structure_from_the_learned_potential": {"cubic_cell_side_angstrom": 10.318, "positions_angstrom": {"Al": [[7.448, 7.401, 1.207], [9.209, 1.172, 4.44], [4.226, 5.036, 7.934], [6.676, 0.547, 0.665], [0.997, 1.059, 0.54], [2.223, 5.889, 2.51], [4.735, 2.19, 6.487], [8.766, 6.552, 4.288], [4.937, 9.859, 6.988], [6.8, 8.582, 8.725], [0.958, 3.964, 4.809], [1.121, 10.058, 8.127], [4.7, 6.728, 0.182], [0.405, 8.902, 2.935], [2.916, 2.075, 8.702], [3.768, 3.201, 3.835], [9.771, 6.725, 9.344], [1.968, 1.251, 4.231], [8.569, 3.899, 4.585], [6.334, 2.698, 3.101], [0.157, 2.363, 6.849], [3.818, 1.323, 1.249], [3.819, 9.671, 9.648], [3.438, 7.731, 7.709], [2.989, 8.753, 4.615], [8.804, 0.747, 9.351], [8.4, 4.658, 10.204], [5.942, 4.994, 5.446]], "N": [[8.699, 7.804, 5.654], [6.915, 9.321, 4.192], [2.899, 5.991, 6.71], [8.185, 2.439, 3.447], [0.152, 6.483, 7.565], [4.791, 6.027, 4.493], [8.975, 7.696, 2.826], [2.486, 4.635, 4.037], [5.07, 4.012, 2.532], [0.406, 2.142, 4.897]], "O": [[5.436, 5.0, 0.001], [3.206, 2.117, 5.2], [8.61, 3.908, 1.4], [3.806, 3.325, 7.709], [7.277, 10.219, 9.364], [4.124, 0.896, 7.861], [5.73, 5.222, 7.099], [4.22, 9.347, 3.569], [3.945, 2.806, 0.228], [1.399, 7.458, 2.193], [7.467, 5.265, 4.57], [1.377, 2.697, 9.881], [4.004, 6.531, 8.901], [5.237, 0.553, 5.543], [9.374, 10.166, 3.243], [2.934, 1.829, 2.73], [9.921, 5.037, 4.31], [3.744, 8.706, 6.212], [0.205, 1.971, 1.863], [8.576, 7.933, 8.415], [0.178, 9.191, 7.012], [8.406, 1.322, 0.712], [7.354, 9.33, 1.558], [9.055, 1.912, 8.047], [4.936, 8.848, 8.485], [1.587, 9.784, 4.152], [4.958, 0.162, 0.532], [8.646, 3.393, 6.259], [6.398, 2.253, 7.227], [6.226, 7.667, 10.218], [6.44, 6.485, 2.293], [10.093, 4.851, 9.678], [8.442, 6.389, 0.186], [3.908, 6.285, 1.88], [7.674, 3.93, 8.84], [2.358, 7.152, 4.347], [1.484, 1.409, 7.605], [6.304, 2.439, 1.066], [1.666, 4.829, 1.249], [5.453, 3.266, 4.9], [8.534, 0.333, 5.794], [2.065, 4.921, 8.865], [2.484, 9.047, 8.49], [0.964, 4.031, 6.632], [2.678, 0.714, 10.225], [6.666, 9.118, 6.93], [0.103, 0.189, 9.546], [5.599, 1.109, 2.997], [3.307, 8.301, 0.459], [0.727, 7.656, 10.028], [1.117, 9.693, 1.436]], "Si": [[5.462, 10.214, 4.064], [7.757, 2.941, 7.593], [3.189, 5.927, 5.026], [1.419, 5.426, 7.429], [8.979, 2.426, 1.831], [5.142, 5.76, 2.859], [8.086, 9.13, 2.996], [1.233, 4.297, 10.139], [1.708, 8.262, 0.78], [7.735, 9.236, 5.7], [9.625, 7.842, 7.065], [5.202, 3.649, 0.81]]}}, "structure_relaxed_by_dft": {"cubic_cell_side_angstrom": 10.3, "positions_angstrom": {"Al": [[7.451, 7.392, 1.209], [9.193, 1.174, 4.444], [4.244, 5.021, 7.948], [6.668, 0.542, 0.652], [0.99, 1.057, 0.543], [2.204, 5.873, 2.504], [4.724, 2.18, 6.477], [8.744, 6.548, 4.254], [4.936, 9.831, 6.982], [6.796, 8.56, 8.708], [0.958, 3.966, 4.797], [1.121, 10.037, 8.113], [4.693, 6.74, 0.188], [0.4, 8.889, 2.93], [2.935, 2.074, 8.723], [3.779, 3.186, 3.842], [9.756, 6.712, 9.315], [1.965, 1.249, 4.23], [8.55, 3.906, 4.571], [6.331, 2.693, 3.068], [0.196, 2.356, 6.848], [3.812, 1.309, 1.254], [3.82, 9.671, 9.609], [3.435, 7.71, 7.703], [2.971, 8.735, 4.611], [8.795, 0.752, 9.328], [8.368, 4.654, 10.179], [5.936, 4.999, 5.444]], "N": [[8.689, 7.794, 5.624], [6.892, 9.302, 4.181], [2.914, 5.969, 6.707], [8.175, 2.44, 3.438], [0.165, 6.475, 7.549], [4.785, 6.032, 4.482], [8.944, 7.689, 2.787], [2.494, 4.622, 4.027], [5.063, 4.003, 2.518], [0.408, 2.144, 4.899]], "O": [[5.427, 4.994, 10.286], [3.204, 2.103, 5.203], [8.594, 3.913, 1.398], [3.816, 3.313, 7.704], [7.268, 10.207, 9.334], [4.132, 0.872, 7.894], [5.741, 5.223, 7.1], [4.193, 9.33, 3.555], [3.934, 2.788, 0.21], [1.397, 7.453, 2.199], [7.447, 5.267, 4.542], [1.362, 2.681, 9.875], [3.986, 6.513, 8.901], [5.218, 0.544, 5.543], [9.357, 10.153, 3.246], [2.937, 1.824, 2.734], [9.909, 5.041, 4.292], [3.733, 8.685, 6.202], [0.216, 1.977, 1.872], [8.563, 7.915, 8.39], [0.174, 9.187, 6.987], [8.4, 1.325, 0.709], [7.335, 9.329, 1.549], [9.059, 1.921, 8.022], [4.929, 8.808, 8.468], [1.573, 9.769, 4.151], [4.952, 0.163, 0.522], [8.603, 3.412, 6.241], [6.384, 2.224, 7.21], [6.228, 7.657, 10.2], [6.423, 6.477, 2.277], [10.057, 4.829, 9.636], [8.429, 6.38, 0.173], [3.887, 6.266, 1.867], [7.638, 3.894, 8.84], [2.327, 7.136, 4.364], [1.509, 1.405, 7.608], [6.29, 2.427, 1.056], [1.629, 4.822, 1.251], [5.424, 3.278, 4.904], [8.497, 0.347, 5.788], [2.064, 4.902, 8.861], [2.474, 9.02, 8.48], [0.966, 4.028, 6.619], [2.67, 0.708, 10.213], [6.65, 9.087, 6.915], [0.104, 0.181, 9.528], [5.578, 1.117, 2.997], [3.315, 8.3, 0.461], [0.727, 7.627, 10.026], [1.112, 9.684, 1.434]], "Si": [[5.441, 10.194, 4.056], [7.739, 2.931, 7.571], [3.186, 5.917, 5.018], [1.433, 5.414, 7.423], [8.97, 2.43, 1.834], [5.128, 5.75, 2.847], [8.066, 9.123, 2.986], [1.212, 4.282, 10.12], [1.713, 8.253, 0.782], [7.718, 9.221, 5.687], [9.615, 7.825, 7.037], [5.19, 3.641, 0.792]]}}, "run_times": ["melt and quench on the learned potential PET-MAD-S 1.6 (with VASP's single points, to correct its pressure), 6 runs (98 to 103 atoms): 7,932 to 13,055 s each on 4 vCPUs (AMD EPYC).", "r²SCAN+rVV10 relaxation in VASP, 6 runs (98 to 103 atoms): 253 to 696 s each on 16 vCPUs (AMD EPYC).", "r²SCAN response to a field in VASP, 4 runs (101 to 103 atoms): 329 to 903 s each on 16 vCPUs (AMD EPYC, Intel Xeon).", "r²SCAN+rVV10 force constants in VASP, 4 runs (101 to 103 atoms): 444 to 699 s each on 16 vCPUs (AMD EPYC, Intel Xeon).", "r²SCAN+rVV10 elastic constants in VASP, 6 runs (98 to 103 atoms): 463 to 1,087 s each on 16 vCPUs (AMD EPYC, Intel Xeon).", "HSE06 levels in VASP, 4 runs (101 to 103 atoms): 76 to 168 s each on 16 vCPUs (AMD EPYC, Intel Xeon).", "r²SCAN optical spectrum in VASP, 4 runs (101 to 103 atoms): 399 to 742 s each on 16 vCPUs (AMD EPYC)."]}